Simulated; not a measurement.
{"formula": "NbFeRuPt", "space_group": "Pmmm", "property": "magnetic ground state among collinear orders", "method": {"name": "r²SCAN", "program": "dft", "known_error": "On metals of V to Ni other than oxides and halides in our tests, it told rightly whether a magnet has a net moment or is an antiferromagnet in 82 of 96, made strong magnets' net moments 14% too large on average, and gave moments to 13 of 22 that have no magnetic order. Its competing phases and elements may have used any of our builds. Put on one zero, their energies agreed within 0.13 meV per atom in nine of ten, but about one magnetic run in fifty ended in another state."}, "notes": ["The moments are spins alone, and a site's is that within a sphere whose radius is about 0.4 of its atom's shortest bond.", "The values with spin–orbit coupling rest on a further run, with no atom moved and the spins started along c. All the others leave it out.", "Moments that are too large can reverse the polarisation's sign, as they do in iron.", "r²SCAN puts the magnetic metals Cr, Fe and Co too low in energy beside many of their compounds, so one that has been made can seem unstable, most of all where that element is among its competing phases.", "In our tests r²SCAN made most magnetic metals' net moments too large, a few by over half. A weak moment can be several times too large, and even a large one may not be real."], "caution": "Some of these results are doubtful; see the notes after them.", "structure": {"cell": {"a": 3.723, "b": 3.83, "c": 4.089}, "sites": [["Nb", "1a", 0, 0, 0], ["Fe", "1g", 0, 0.5, 0.5], ["Ru", "1f", 0.5, 0.5, 0], ["Pt", "1d", 0.5, 0, 0.5]], "relaxed_in": "r²SCAN", "starting_structure": "a calculated one from the Alexandria database"}, "values": {"magnetic_order": "ferromagnetic", "kind_of_order_is_decided_in_this_method": true, "net_moment_μB_per_formula_unit": 2.69, "magnetisation_T": 0.54, "site_moments_μB": {"Nb": -0.38, "Fe": 2.91, "Ru": 0.35, "Pt": 0.08}, "spin_polarisation_at_fermi_level_percent": -60, "with_spin_orbit": {"sizes_of_spin_moments_μB": {"Nb": 0.37, "Fe": 2.9, "Ru": 0.34}, "net_spin_moment_μB_per_formula_unit": 2.69}, "without_it_on_the_same_k_points": {"sizes_of_spin_moments_μB": {"Nb": 0.38, "Fe": 2.9, "Ru": 0.35}, "net_spin_moment_μB_per_formula_unit": 2.69}, "list_of_orders": [{"order": "parallel spins", "energy_meV_per_magnetic_atom": 0}, {"order": "spins opposed in none of the Fe–Fe pairs at 3.73 Å, all at 3.83 Å and all at 4.08 Å", "energy_meV_per_magnetic_atom": 28}, {"order": "spins opposed in half of the Fe–Fe pairs at 3.73 Å, none at 3.83 Å and none at 4.08 Å", "energy_meV_per_magnetic_atom": 33}, {"order": "spins opposed in none of the Fe–Fe pairs at 3.73 Å, none at 3.83 Å and all at 4.08 Å", "energy_meV_per_magnetic_atom": 56}, {"order": "spins opposed in all of the Fe–Fe pairs at 3.73 Å, none at 3.83 Å and none at 4.08 Å", "energy_meV_per_magnetic_atom": 64}]}, "ground_state": {"method": "r²SCAN", "program": "dft", "energy_above_hull_meV_per_atom": 55}, "notes_on_the_results": {"notes": ["By their coarse meshes of k-points, the list's energies can be several meV off.", "The polarisation is averaged over about 0.1 eV, and is negative since it favours the minority spin.", "The opposed moments on Nb are too small to count in the order's name, and over 0.5 μB they would make it ferrimagnetic.", "This is the lowest state found from 11 collinear starts. The list's distances and energies, per Fe, are from rougher runs with fewer k-points, on the structure relaxed from parallel spins. With the two compared states relaxed and with the full k-points, the best other state lies 25 meV per Fe higher. The list leaves out further states, from +78 up."]}}